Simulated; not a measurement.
{"formula": "ZnGeF6", "space_group": "P-31c", "property": "spin–orbit splittings at the band edges", "method": {"name": "r²SCAN with spin–orbit coupling", "program": "dft", "known_error": "In our tests on 11 semiconductors with no atom heavier than tellurium, r²SCAN's split-off energies were typically 5% under the measured ones (in Carrier and Wei, arXiv:cond-mat/0403409), while its gaps are usually too narrow, and its spin splittings have had only one test against measurement (Sakano et al., arXiv:1205.3005)."}, "notes": ["The bands, and so the gap, were made self-consistent with spin–orbit coupling, with no atom moved.", "The crystal has an inversion, which with time reversal keeps every level twofold, so no band's spins are split.", "Coordinates of k are in the reciprocal axes of the conventional cell.", "The remaining notes are on the crystal's structure and ground state.", "The gap of a halide in r²SCAN is typically 25 to 35% too narrow, by our tests."], "caution": "The crystal's structure or ground state is in some doubt; see the notes after the results.", "values": {"r²SCAN_gap_without_the_coupling_eV": 5.49, "r²SCAN_gap_with_the_coupling_eV": 5.48, "valence_top_at": "near k = (0.67, −0.33, 0.08)", "conduction_bottom_at": "Γ", "valence_spin_splitting_meV": 0, "valence_spin_splitting_coefficient_α_eV_Å": 0, "conduction_spin_splitting_meV": 0, "conduction_spin_splitting_coefficient_α_eV_Å": 0}, "structure": {"cell": {"a": 4.846, "c": 9.027}, "sites": [["Zn", "2c", "1/3", "2/3", 0.25], ["Ge", "2b", 0, 0, 0], ["F", "12i", 0.0189, 0.3124, 0.1157]], "relaxed_in": "r²SCAN", "starting_structure": "a calculated one from the Alexandria database"}, "ground_state": {"method": "r²SCAN", "program": "dft", "energy_above_hull_meV_per_atom": 10, "magnetic_order": "none"}, "notes_on_the_results": {"notes": ["Without the coupling, neither edge is a threefold level that lies clear of the other bands, so no split-off energy is given.", "The remaining notes are on the crystal's structure and ground state.", "The crystal lies 10 meV per atom above another structure of this formula, one built by analogy with a form of ZnSnF₆, in space group R-3."]}, "run_times": {"this_property": ["r²SCAN+SOC single point with band energies (16 atoms, 75 k-points, with a search for the band edges over many further k-points): 8 s on 16 vCPUs (AMD EPYC)."]}}